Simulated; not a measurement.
{"formula": "C4H12Cl2CoN20", "space_group": "P4nc", "property": "effective masses", "method": {"name": "r²SCAN+rVV10 without spin–orbit coupling or phonons, as the bare bands' conductivity masses, averaged over each edge's carriers at 300 K", "program": "The DFT code and BoltzTraP2 26.3.1"}, "notes": ["A carrier's mass is the harmonic mean over directions.", "The distance to the next band is the least at one k-point, among the states within 0.1 eV of the edge.", "The masses are averaged over magnetic domains.", "The moments are held in their order, which a real crystal may have lost at 300 K. Another order, even of nearly the same energy, can halve or double a heavy mass.", "Values are capped at 50 mₑ. A heavier mass is only rough, and the interpolation's noise can make it far too light.", "The remaining notes are on the crystal's structure and ground state.", "Without a U, the gap in r²SCAN+rVV10 of a compound with moments on an open d shell can be several times too narrow.", "r²SCAN+rVV10 can choose the wrong magnetic order, or give one to a crystal that really has none."], "caution": "Some of these results are doubtful; see the notes after them.", "values": {"electron_mass_mₑ": "over 50", "electron_masses_by_direction_mₑ": {"in the ab plane": "over 50", "along c": "over 50"}, "electron_density_of_states_mass_mₑ": 17, "effective_density_of_conduction_states_at_300_K_per_cm3": 1.8e+21, "distance_to_the_next_conduction_band_of_its_spin_eV": 0.0, "hole_mass_mₑ": 26, "hole_masses_by_direction_mₑ": {"in the ab plane": 46, "along c": 14}, "hole_density_of_states_mass_mₑ": 9.7, "effective_density_of_valence_states_at_300_K_per_cm3": 7.6e+20, "distance_to_the_next_valence_band_of_its_spin_eV": 0.0}, "structure": {"cell": {"a": 9.345, "c": 8.552}, "sites": [["Co", "2a", 0, 0, -0.0047], ["C", "8c", 0.2194, 0.2246, 0.0652], ["N", "8c", 0.0638, 0.2857, 0.8885], ["N", "8c", 0.1087, 0.3502, 0.3996], ["N", "8c", 0.1024, 0.179, 0.9884], ["N", "8c", 0.144, 0.253, 0.5094], ["N", "8c", 0.1547, 0.7023, 0.1705], ["H", "8c", 0.0671, 0.7451, 0.2219], ["H", "8c", 0.0779, 0.1702, 0.5398], ["H", "8c", 0.1205, 0.7034, 0.7279], ["Cl", "2a", 0, 0, 0.2906], ["Cl", "2a", 0, 0, 0.6884]], "relaxed_in": "r²SCAN+rVV10", "starting_structure": "a measured one from the Crystallography Open Database"}, "ground_state": {"method": "r²SCAN+rVV10", "program": "dft", "energy_above_hull_meV_per_atom": 201, "magnetic_order": "antiferromagnetic"}, "notes_on_the_results": {"notes": ["Electrons: 220 mₑ in the ab plane and 1900 along c, with a harmonic mean of 310. Their density-of-states mass, with all bands and valleys, is 17.4 mₑ. At the edge's own wavevector, the next band of its spin lies 0.01 eV higher. Among the states within 0.1 eV of the edge, that vertical distance falls to zero.", "HSE06 puts a band edge in another valley, so the masses may differ from these.", "The gap of these bands, 2.18 eV, is well under HSE06's, 4.61, but HSE06 can overstate the gaps of such compounds, so either may be the nearer.", "The magnetic cell is twice as large as the crystal's primitive cell. That folds the bands, so the next band can be the same one, brought from another wavevector.", "The remaining notes are on the crystal's structure and ground state.", "Its volume ends 6% smaller than in the measured structure from which it began. The calculation leaves out thermal and zero-point expansion.", "An atom of Co has a shortest bond of 1.93 Å, against 2.13 in the starting structure. So it may have ended in a lower spin state than the real crystal's, and then the structure, moments and gap aren't the real one's."], "on_the_method": {"known_error": "We have no test on magnets or on crystals of molecules or on bands as narrow as its electrons' and holes', whose masses depend strongly on the functional, and whose real carriers often hop as small polarons."}}, "run_times": {"this_property": ["r²SCAN+rVV10 single point with band energies, 6 runs (156 atoms, 32 k-points, spin-polarised): from 2.6 min (bands at 20 k-points) to 25 min (bands at 160 k-points) on 16 vCPUs, summing to 91 min.", "BoltzTraP2, band interpolation and Boltzmann transport (156 atoms, 28 bands, 72 irreducible k-points): 5 s on 4 vCPUs (AMD EPYC).", "Together these used 24 vCPU-hours."]}}